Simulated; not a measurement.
{"formula": "Fe2IrO6", "space_group": "P4_2/mnm", "property": "orbital make-up of the electronic states", "method": {"name": "r²SCAN+U (U = 2.5 eV on Fe), with Löwdin's projections of the states", "program": "our DFT code", "known_error": "In our tests on eleven compounds of Cr to Ni, VASP's U, which acts on other orbitals than our DFT code's, gave the d states 1 to 9 points more of the valence edge, in one made the lowest empty state another band's, and moved the d states' centre up by up to 0.4 eV and the anion's p down by up to 0.6 in the five where those were compared, while another choice of orbitals often changes a share by 10 to 60% of itself."}, "notes": ["Our DFT code projects the states on free atoms' orbitals, made orthogonal by Löwdin's method, and our own script averages over energy, so counts and shares are approximate.", "A shell's centre is the mean energy of the middle 80% of its filled states, over all its element's atoms, and its marks are the means around their 10% and 90% points. Its count includes its share of the bonds, so a formally empty shell has one too.", "What a shell has below the lowest energy that is counted, as in the 2s bands of N, O and F, is left out, so its count can be short.", "Energies are from the Fermi level, and states are counted down to −12 eV. A shell may have gaps between its marks, so its centre is a mean and needn't be a level. Weight in a distant band can pull a mark far out, and the centre too.", "The U lowers the filled states of the shell that it acts on and raises the empty ones, so these figures depend on its size.", "Densities of states are of both spins, and are converged to about 5%, except beside narrow peaks and in dips. Those at the Fermi level are averaged over about 0.1 eV, so beside a steep edge they take in its tail.", "The rest of the states lies in shells that aren't named, such as most elements' outer s, or in no orbital, as between the atoms. Most metals' empty p shells aren't projected on, so their neighbours' counts and shares take in part of that weight.", "These states are calculated without spin–orbit coupling, which would split Ir 5d.", "The remaining notes are on the crystal's structure and ground state.", "The magnetic orders were compared without spin–orbit coupling, which is strong on Ir, and can change which is lowest.", "r²SCAN+U can choose the wrong magnetic order, or give one to a crystal that really has none."], "caution": "The crystal's structure or ground state is in some doubt; see the notes after the results.", "values": {"filled_shells": {"Fe 3d": {"electrons_per_atom": 5.6, "centre_eV": -6.1, "lower_mark_eV": -7.8, "upper_mark_eV": -2.2}, "Ir 5d": {"electrons_per_atom": 6.1, "centre_eV": -4.83, "lower_mark_eV": -7.7, "upper_mark_eV": -0.6}, "O 2p": {"electrons_per_atom": 5.0, "centre_eV": -3.72, "lower_mark_eV": -7.2, "upper_mark_eV": -1.1}}, "states_at_the_fermi_level_per_eV_per_atom": 0.39, "mean_states_per_eV_per_atom_in_ranges_from_the_fermi_level": {"−1.5 to 0 eV": 0.51, "−0.3 to 0 eV": 0.34, "0 to 0.3 eV": 0.35, "0 to 1.5 eV": 0.22}, "shares_at_the_fermi_level_percent": {"O 2p": 55, "Ir 5d": 33, "Fe 3d": 9, "the rest": 3}, "states_at_the_fermi_level_per_eV_per_atom_of_its_element": {"Fe 3d": 0.15, "Ir 5d": 1.18, "O 2p": 0.32}}, "structure": {"cell": {"a": 4.54, "c": 9.13}, "sites": [["Fe", "4e", 0, 0, 0.3329], ["Ir", "2a", 0, 0, 0], ["O", "4f", 0.2933, 0.2933, 0], ["O", "8j", 0.3038, 0.3038, 0.3374]], "relaxed_in": "r²SCAN+U (U = 2.5 eV on Fe)", "starting_structure": "a guess, made by putting other elements into another crystal's structure, and relaxing or resizing it with learned potentials"}, "ground_state": {"method": "r²SCAN+U", "program": "our DFT code", "energy_above_hull_meV_per_atom": 25, "magnetic_order": "antiferromagnetic"}, "notes_on_the_results": {"notes": ["Within 1.5 eV of the Fermi level the density of states, per eV and atom and averaged over about 0.1 eV, is highest (0.72) at the lower end of that range. Unaveraged, it is under 0.002, as in a gap or a very light band, from about +1.23 to +1.63 eV.", "The remaining notes are on the crystal's structure and ground state.", "Learned potentials relaxed some other structures of this formula and put them higher, and DFT didn't calculate them, so one may still be lower.", "The electrons with a U may settle in several states, and this is the lowest that a search found in this cell.", "The crystal comes out as a metal with its U, which suits insulators: a U favours moments, and an order of charges or orbitals that would open a gap can be missed."]}, "run_times": {"this_property": ["Our DFT code, r²SCAN+U single point with density of states (18 atoms, 256 k-points, 1,800-point k-mesh for the density of states, spin-polarised): 1.8 min on 16 vCPUs (AMD EPYC)."]}}